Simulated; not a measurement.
{"formula": "Ca2SiO4", "space_group": "I4/mmm", "property": "electric field gradients and quadrupole couplings", "method": {"name": "r²SCAN", "program": "dft", "known_error": "In our tests on 74 crystals, 83 quadrupole couplings of various elements lay typically 10% from the measured ones, and within 25% four times in five, though small ones can be far off."}, "notes": ["The gradients are for atoms at rest. Vzz is the tensor's principal value of largest size. A coupling is the size of eQVzz/h, for the isotope's tabulated quadrupole moment Q (Stone, IAEA, INDC(NDS)-0833, 2021). A site's number counts its element's sites in the structure's order.", "The remaining notes are on the crystal's structure and ground state.", "The gap in r²SCAN is typically 20 to 30% too narrow, by our tests."], "structure": {"cell": {"a": 3.567, "c": 11.638}, "sites": [["Ca", "4e", 0, 0, 0.3538], ["Si", "2a", 0, 0, 0], ["O", "4c", 0, 0.5, 0], ["O", "4e", 0, 0, 0.1553]], "relaxed_in": "r²SCAN", "starting_structure": "a calculated one from the Materials Project"}, "values": {"sites": {"Ca": {"Vzz_1e21_V_per_m2": -1.34, "asymmetry": 0.0, "isotope": "43Ca", "quadrupole_coupling_size_MHz": 1.32, "highest_NQR_line_MHz": 0.284}, "Si": {"Vzz_1e21_V_per_m2": -1.93, "asymmetry": 0.0}, "O1": {"Vzz_1e21_V_per_m2": 9.18, "asymmetry": 0.08, "Vzz_axis": "at right angles to c (towards a neighbouring Si)", "isotope": "17O", "quadrupole_coupling_size_MHz": 5.68, "highest_NQR_line_MHz": 1.7}, "O2": {"Vzz_1e21_V_per_m2": 4.69, "asymmetry": 0.0, "Vzz_axis": "along c (towards a neighbouring Si)", "isotope": "17O", "quadrupole_coupling_size_MHz": 2.9, "highest_NQR_line_MHz": 0.871}}}, "ground_state": {"method": "r²SCAN", "program": "dft", "energy_above_hull_meV_per_atom": 153, "magnetic_order": "none"}, "notes_on_the_results": {"notes": ["By Löwdin's projections, O1's p orbital along the axis of Vzz holds 1.57 electrons, and the two across it 1.78 each on average; O2's p orbital along the axis of Vzz holds 1.62 electrons, and the two across it 1.74 each on average. These counts move charge from anions to cations, so they compare only between sites with like neighbours, and to about 0.03 electron. In our tests such counts followed large changes of a gradient, but not always those of about 10%.", "The remaining notes are on the crystal's structure and ground state.", "The crystal lies 153 meV per atom above another structure of this formula, a measured one (COD 9014595) in space group Pnma."]}, "run_times": {"this_property": ["r²SCAN single point with electric field gradients (7 atoms, 512 k-points): 5 s on 4 vCPUs (AMD EPYC).", "r²SCAN single point (7 atoms, 512 k-points): 6 s on 4 vCPUs (AMD EPYC).", "Together these used 44 vCPU-seconds."]}}